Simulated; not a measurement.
{"formula": "NiRh3Ga2", "space_group": "P4/mmm", "property": "electric field gradients and quadrupole couplings", "method": {"name": "r²SCAN", "program": "our DFT code", "known_error": "In our tests on 74 crystals, none a known magnet or with a U, 83 quadrupole couplings lay typically 10% from the measured ones, but small ones can be far off, and in four salts with nearly degenerate d orbitals Fe's Mössbauer splittings were mostly 1.6 to 3 times too large."}, "notes": ["The gradients are for atoms at rest. Vzz is the tensor's principal value of largest size. A coupling is the size of eQVzz/h, for the isotope's tabulated quadrupole moment Q (Stone, IAEA, INDC(NDS)-0833, 2021). A site's number counts its element's sites in the structure's order.", "The gradient at Ni is less sure than the known error says. In our repeats of gradients over 0.3 × 10²¹ V/m² that passed our other checks, our DFT code's and VASP's sizes differed by over a quarter at 17 of 48 sites of Ni and 12 of 44 of Ir, against 4% of all others.", "The gradients are those of the magnetic state, whose order, uneven filling of the orbitals or slight distortion can give a site a gradient or an asymmetry that the structure's symmetry forbids. Where it makes a site's atoms differ, the largest is given. An NQR line leaves out the hyperfine field of that order, which would split it.", "The remaining notes are on the crystal's structure and ground state.", "r²SCAN can give a metal moments that are too large, or that the real one lacks, and can choose the wrong order."], "caution": "Some of these results are doubtful; see the notes after them.", "structure": {"cell": {"a": 2.989, "c": 8.843}, "sites": [["Ni", "1a", 0, 0, 0], ["Rh", "1d", 0.5, 0.5, 0.5], ["Rh", "2h", 0.5, 0.5, 0.1645], ["Ga", "2g", 0, 0, 0.3263]], "relaxed_in": "r²SCAN", "starting_structure": "a calculated one from the Alexandria database"}, "values": {"sites": {"Ni": {"Vzz_1e21_V_per_m2": -3.46, "asymmetry": 0.0, "isotope": "61Ni", "quadrupole_coupling_size_MHz": 13.6, "highest_NQR_line_MHz": 6.78}, "Rh1": {"Vzz_1e21_V_per_m2": -1.14, "asymmetry": 0.0}, "Rh2": {"Vzz_1e21_V_per_m2": -1.45, "asymmetry": 0.0}, "Ga": {"Vzz_1e21_V_per_m2": -0.82, "asymmetry": 0.0, "Vzz_axis": "along c", "isotope": "69Ga", "quadrupole_coupling_size_MHz": 3.4, "highest_NQR_line_MHz": 1.7}}}, "ground_state": {"method": "r²SCAN", "program": "our DFT code", "energy_above_hull_meV_per_atom": 52, "magnetic_order": "ferromagnetic"}, "notes_on_the_results": {"notes": ["By Löwdin's projections, Ga's p orbital along the axis of Vzz holds 0.78 electrons, and the two across it 0.72 each on average. These counts move charge from anions to cations, so they compare only between sites with like neighbours, and to about 0.03 electron. In our tests an imbalance of under 0.2 electron followed the gradient poorly.", "At Ni, Rh1 and Rh2, a coarser mesh of k-points may change the gradient by up to a quarter, or by 0.04 × 10²¹ V/m² where it is small.", "The remaining notes are on the crystal's structure and ground state.", "The crystal lies 52 meV per atom above another structure of this formula, one built by analogy with a form of TmRh₃Ga₂, in space group P-3m1."]}, "run_times": {"this_property": ["Our DFT code, r²SCAN single point with electric field gradients, 2 runs (6 atoms, spin-polarised): 30 s (2,250 k-points) and 49 s (5,054 k-points) on 16 vCPUs (AMD EPYC).", "Our DFT code, r²SCAN single point (6 atoms, 1,152 k-points, spin-polarised): 1.9 min on 4 vCPUs (Intel Xeon).", "Together these used 29 vCPU-minutes."]}}